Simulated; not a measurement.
{"material": "amorphous Sb₁₉As₁₅Se₆₆", "nominal_atomic_percent": {"As": 15.0, "Sb": 19.0, "Se": 66.0}, "how_its_cells_were_made": "A learned potential (a NEP) cooled 6 melts of about 100 atoms (starting temperature 1200 K) at 0.7 K/ps, under 0.3 GPa, and another, PET-MAD, annealed them. VASP, in r²SCAN+rVV10 without spin, then relaxed each glass's atoms and volume at 0 K. The melts were cooled under a load, which was chosen to bring six trial glasses near their measured densities. So fast a quench leaves more disorder than a real glass has, and the composition may really crystallise or unmix.", "cell": "Number 2 of 6. One cell's values scatter about the glass's.", "atoms_in_the_cell": {"As": 15, "Sb": 19, "Se": 66}, "structure": {"method": "A learned potential's quench, last relaxed in r²SCAN+rVV10 by our DFT code.", "cubic_cell_side_angstrom": 14.339, "positions_angstrom": {"As": [[12.87, 8.19, 8.42], [13.2, 3.86, 11.57], [0.14, 6.21, 14.26], [13.0, 4.8, 3.82], [1.08, 11.45, 4.87], [3.36, 10.05, 12.11], [1.84, 2.16, 10.49], [4.66, 6.94, 8.6], [12.44, 13.94, 6.09], [9.27, 8.72, 1.07], [4.71, 7.11, 2.33], [6.12, 0.22, 8.38], [6.88, 9.73, 5.95], [14.14, 12.62, 1.58], [2.73, 13.15, 0.02]], "Sb": [[10.2, 13.69, 3.05], [5.62, 14.03, 1.41], [10.97, 0.41, 13.58], [10.8, 5.02, 14.04], [2.73, 9.96, 7.67], [3.79, 6.36, 13.0], [6.26, 9.23, 0.21], [6.73, 1.11, 4.87], [7.78, 5.1, 7.93], [6.45, 12.12, 11.89], [9.37, 8.91, 8.55], [13.46, 9.34, 12.44], [11.64, 0.52, 9.86], [7.52, 3.52, 1.42], [10.18, 2.48, 5.34], [6.98, 4.26, 11.63], [11.1, 7.91, 3.96], [1.62, 1.87, 3.77], [2.41, 5.83, 4.59]], "Se": [[10.87, 12.63, 0.74], [5.44, 3.36, 13.9], [11.04, 7.09, 9.54], [1.73, 4.22, 2.61], [7.63, 11.2, 7.57], [8.18, 2.6, 8.75], [2.47, 7.78, 2.81], [4.8, 1.03, 6.51], [8.42, 0.54, 12.62], [11.09, 5.25, 5.26], [2.38, 7.95, 11.52], [13.85, 0.7, 1.29], [5.65, 9.66, 11.32], [7.84, 3.51, 4.89], [1.27, 13.17, 9.76], [13.37, 4.28, 9.2], [4.91, 12.47, 9.04], [13.21, 4.26, 0.51], [2.14, 12.53, 2.28], [5.19, 4.85, 7.57], [3.7, 9.86, 0.15], [5.42, 1.73, 9.99], [6.35, 12.81, 3.73], [11.9, 13.13, 11.77], [3.26, 11.8, 5.74], [10.86, 3.47, 11.77], [1.81, 4.74, 13.29], [13.1, 6.78, 12.33], [9.58, 6.61, 2.25], [1.38, 0.84, 8.51], [2.4, 7.06, 7.89], [8.72, 11.95, 10.55], [7.93, 0.83, 1.13], [7.81, 6.38, 10.17], [1.35, 4.34, 9.48], [13.52, 7.13, 3.36], [7.68, 5.58, 13.84], [9.66, 8.19, 13.02], [11.29, 9.7, 1.89], [4.96, 1.72, 2.92], [14.09, 1.6, 11.6], [13.78, 4.08, 6.03], [11.91, 12.88, 8.23], [8.87, 0.13, 5.96], [10.43, 2.95, 7.92], [13.35, 1.53, 3.45], [13.96, 9.81, 9.96], [0.47, 13.46, 6.11], [4.49, 4.98, 10.95], [2.52, 1.23, 0.17], [0.48, 12.64, 13.6], [0.62, 9.5, 6.21], [11.79, 12.2, 4.54], [4.5, 1.36, 13.15], [3.41, 13.23, 10.7], [8.78, 14.32, 10.27], [1.63, 3.06, 6.11], [4.74, 8.56, 6.53], [8.4, 11.76, 3.41], [7.36, 11.58, 14.32], [5.98, 9.11, 2.84], [10.15, 3.08, 1.32], [10.91, 10.06, 12.39], [5.02, 5.72, 4.28], [11.45, 9.71, 7.2], [8.23, 7.76, 6.4]]}}, "density": {"method": "The volume that VASP's r²SCAN+rVV10 gave after the learned potential's quench.", "known_error": "It was about 4% under the measured density in 32 chalcogenide glasses and films.", "g_per_cm3": 4.87}, "thermal_conductivity": {"method": "Calculated by the harmonic theory of Allen and Feldman, in r²SCAN+rVV10 without spin, by our plane-wave PAW DFT code. That relaxed the cell's atoms again at its volume, to 0.003 eV/Å, and found its force constants by perturbation theory, at 300 eV and Γ. They were interpolated to 4×4×4 wavevectors. The long-ranged forces of the Born charges are left out in this cell, where the filled and empty levels at that k-point, which may be a defect's, lie within 0.5 eV, and the levels there are smeared by 0.05 eV. A mode's diffusivity sums its couplings to the others by the heat flux, and we gave that sum's delta function a Gaussian's standard deviation of 0.34 meV, which is four spacings of the lower half of the modes. The modes have Bose–Einstein statistics, and the structure is frozen at every temperature. Anharmonicity, the long free paths of sound waves, any electrons' heat and a film's interfaces are left out.", "known_error": "It usually reads low, and it failed its check on changes. For about 35 chalcogenide glasses and films at room temperature, it gave a median of about 0.75 of the measured value, and 0.6 to 1.15 for eight in ten. Most bulk selenides read about 0.7, as did Ge₂Sb₂Te₅, the best-measured film, while one laboratory's films and two Te-rich glasses mostly read high. It followed the changes among bulk Ge–Ga–Se glasses, but among like tellurides it did worse than assuming none. Other temperatures are unchecked, and many such glasses soften or crystallise below 600 K.", "cautions": ["Some of these results are doubtful; see the notes after them."], "at_300_k_w_per_m_k": 0.162, "along_x_y_and_z_at_300_k_w_per_m_k": [0.156, 0.159, 0.172], "by_temperature_w_per_m_k": {"100 K": 0.149, "150 K": 0.157, "200 K": 0.16, "250 K": 0.162, "300 K": 0.162, "400 K": 0.163, "500 K": 0.164, "600 K": 0.164}, "notes_on_the_results": {"cautions": ["In this cell, some interpolated modes away from Γ are imaginary, and are left out."]}}, "run_times": ["r²SCAN+rVV10 relaxation, perturbation theory and Allen–Feldman sums in our DFT code (100 atoms): 941 s on 16 vCPUs (AMD EPYC)."]}